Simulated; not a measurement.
{"formula": "C8H8Br2", "space_group": "P2_1/c", "property": "band gap", "method": {"name": "HSE06, without phonons or spin–orbit coupling, but for the values that name the coupling", "program": "dft", "known_error": "In our tests on crystals of molecules or rare-gas atoms, HSE06's gap was 2 to 4.6 eV narrower than our G₀W₀'s and 3.8 narrower than one measured band gap, though 0.3 above one edge of absorption."}, "notes": ["Coordinates of k are in the reciprocal axes of the conventional cell."], "structure": {"cell": {"a": 6.159, "b": 10.403, "c": 8.18, "beta": 130.09}, "sites": [["C", "4e", 0.0689, 0.0953, 0.1409], ["C", "4e", 0.2132, 0.5616, 0.518], ["C", "4e", 0.2907, 0.0355, 0.1647], ["C", "4e", 0.4049, 0.5724, 0.1666], ["H", "4e", 0.2671, 0.5085, 0.1693], ["H", "4e", 0.3778, 0.6117, 0.5307], ["H", "4e", 0.3414, 0.5692, 0.0074], ["H", "4e", 0.3678, 0.671, 0.1901], ["Br", "4e", 0.1494, 0.2303, 0.33]], "relaxed_in": "r²SCAN+rVV10", "starting_structure": "a measured one from the Crystallography Open Database"}, "values": {"band_gap_eV": 4.57, "gap_type": "indirect, but nearly direct", "valence_top_at": "Γ", "conduction_bottom_at": "zone-boundary point k = (0.5, 0, 0)", "least_direct_gap_eV": 4.6, "least_direct_gap_at": "zone-boundary point k = (0.5, 0, 0)", "band_gap_with_spin_orbit_eV": 4.56}, "ground_state": {"method": "r²SCAN+rVV10", "program": "dft", "energy_above_hull_meV_per_atom": 111, "band_gap_eV": 3.82, "magnetic_order": "none"}, "notes_on_the_results": {"notes": ["The gap with spin–orbit coupling is HSE06's, less the 0.01 eV that the coupling takes from the gap in r²SCAN on this structure."]}, "run_times": {"this_property": ["HSE06 single point with band energies (36 atoms, 12 k-points, bands at 6 k-points): 15 s on 16 vCPUs (AMD EPYC).", "r²SCAN single point, 2 runs (36 atoms): 5 s (36 k-points) and 9 s (96 k-points) on 16 vCPUs (AMD EPYC).", "r²SCAN single point with band energies, 2 runs (36 atoms, 36 k-points): 7 s (bands at 10 k-points) and 13 s (bands at 86 k-points) on 16 vCPUs (AMD EPYC).", "r²SCAN+SOC single point with band energies (36 atoms, 36 k-points, with a search for the band edges over many further k-points): 14 s on 16 vCPUs (AMD EPYC).", "Together these used 17 vCPU-minutes.", "Of these, the runs added for a study of the band edges with spin–orbit coupling (methods run: r²SCAN, r²SCAN+SOC) used 13 vCPU-minutes.", "A calculation may also rest on runs that weren't added for it."]}}